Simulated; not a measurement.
{"reaction": "Pt(PF3)2 → Pt(PF3) + PF3", "what": "Loss of PF3 from bis(trifluorophosphine)platinum as a neutral molecule, in the gas", "ligands": {"PF3": "trifluorophosphine"}, "about": "Each species is calculated as one uncharged molecule in vacuum, in its lowest form found, whatever its form in a real solid, liquid or vapour. Molecules are chosen to fill series, and some have never been made.", "series": ["Loss of PF3 from M(PF3)2 as a neutral molecule, in the gas", "Loss of L from PtL2 as a neutral molecule, in the gas", "Loss of PF3 from Pt(PF3)ₙ as a neutral molecule, in the gas"], "method": {"program": "The DFT code, in Gaussian basis sets, with all electrons and scalar relativity (X2C).", "structures": "Shapes, conformers and spins were searched with the learned potential OrbMol-v2. The lowest few of each spin were then relaxed in PBE0-D3(BJ), which also gave the harmonic vibrations. That used x2c-TZVPPall on C and H, and the energies' basis on other atoms.", "energies": "Single points on those structures, each with a search for lower electronic states, in x2c-TZVPPall (quadruple zeta from K on) with added diffuse functions, and with no counterpoise correction. Open shells are unrestricted, and so is a singlet where that lowers it. Each species has the spin that is lowest in ωB97M-V, which is the main method. ωB97M(2) is a double hybrid. Its second-order term can fail badly for a partly filled d shell, above all in the first row.", "CCSD(T)": "On restricted Hartree–Fock orbitals, in x2c-TZVPPall, plus MP2's change on going to x2c-QZVPPall with added diffuse functions. Hf to Hg instead have cc-pwCVTZ-PP and cc-pwCVQZ-PP, with core potentials. The valence is correlated, with any shells just under it, and the rest is frozen. It isn't extrapolated to a complete basis.", "thermal_terms": "An ideal gas at 1 bar, of rigid rotors with PBE0-D3(BJ)'s unscaled harmonic vibrations. The entropy of modes under about 100 cm⁻¹ is damped by Grimme's formula. Only one conformer counts, so entropies and free energies of floppy molecules are rough. All the methods share these terms, and the spin–orbit shift.", "charges_and_bond_orders": "Intrinsic charges and spin populations come from the DFT code's own form of intrinsic atomic orbitals, and bond orders are Wiberg–Mayer indices in similar orbitals.", "spin_orbit_coupling": "Its shift is that of self-consistent two-component PBE0, in a triple-zeta basis with spin–orbit core potentials on heavy atoms. A light degenerate radical has its first-order lowering instead, and a free F, Cl or Br atom has its hydride's shift plus that lowering (an atom's from the DFT code's built-in PBE atom)."}, "check_against_measurements": "This reaction counts as unchecked, as the check had too few cases like it. On 25 measured binding enthalpies of neutral ligands (mostly CO on transition metals, and amines and ethers on group 13), ωB97M-V is off by a mean of 13 kJ/mol (12%), and misses the marks that were set beforehand.", "check_of_the_search": "Of 139 random reactions that were searched again, with 2.5 times the effort and other random starts, 0 of 263 species and 2 of 32 saddles came out over 4 kJ/mol lower. The largest fall in a barrier was 41 kJ/mol (13%). The reaction enthalpies moved by a mean of 0.1 kJ/mol (0.04%). That leaves out 1 whose repeat hadn't ended.", "products_less_reactants": {"enthalpy_at_298_K_kJ_per_mol": {"ωB97M-V": 173.6, "PBE0-D3(BJ)": 188.2, "r²SCAN-D4": 194.4, "ωB97M(2)": 183.4, "CCSD(T)": 172.4}, "agreement": "The 5 values agree on its sign. They span 22 kJ/mol, or 13% of ωB97M-V's.", "its_parts_kJ_per_mol": {"ωB97M-V electronic energy": 176.5, "spin–orbit shift": 3.1, "PBE0-D3(BJ) zero-point energy": -4.2, "heating to 298 K": -1.8}, "PBE0-D3(BJ)_entropy_at_298_K_J_per_mol_K": 147, "ωB97M-V_Gibbs_energy_at_1_bar_kJ_per_mol": {"298 K": 130, "500 K": 97, "700 K": 66}, "D3(BJ)_dispersion's_part_of_PBE0's_value_kJ_per_mol": 8.8}, "the_broken_bond_in_PBE0-D3(BJ)": {"ligand": "PF3", "distances_Å": {"Pt–P": 2.175}, "bond_order": 0.76, "relaxed_force_constant_N_per_m": 227, "ligand's_intrinsic_charge_e": 0.16, "ligand's_Bader_charge_e": 0.15, "electronic_energy_to_part_the_unrelaxed_fragments_kJ_per_mol": 218, "their_relaxation_afterwards_kJ_per_mol": {"the rest": -25, "the ligand": -2}}, "ceilings_on_the_rate": {"method": "A rough ceiling, as no path was searched: the equilibrium constant, times the rate at which the two products would rejoin if every collision of hard spheres 5 Å across did so, and at most kT/h. A barrier to rejoining, a change of spin or the need to line up makes the real rate lower, perhaps by powers of ten. It's the forward rate alone, in the high-pressure limit, so a small molecule at a reactor's pressure can be far slower, and a surface far faster. The rates aren't checked against measurements, and an error of 10 kJ/mol changes one 8-fold at 300 °C. The methods share their entropies, whose error can be tenfold too, and isn't in the spread.", "200 °C": {"log10_of_the_rate_per_s": {"ωB97M-V": -1.6, "PBE0-D3(BJ)": -3.2, "r²SCAN-D4": -3.9, "ωB97M(2)": -2.6, "CCSD(T)": -1.4}, "spread_across_methods_in_powers_of_ten": 2.4, "in_ωB97M-V": {"set_by": "the products' parting", "ΔH_kJ_per_mol": 171, "log10_of_the_prefactor_of_exp(−ΔH/RT)_per_s": 17.3}}, "300 °C": {"log10_of_the_rate_per_s": {"ωB97M-V": 1.8, "PBE0-D3(BJ)": 0.5, "r²SCAN-D4": -0.1, "ωB97M(2)": 0.9, "CCSD(T)": 1.9}, "spread_across_methods_in_powers_of_ten": 2.0, "in_ωB97M-V": {"set_by": "the products' parting", "ΔH_kJ_per_mol": 169, "log10_of_the_prefactor_of_exp(−ΔH/RT)_per_s": 17.3}}, "400 °C": {"log10_of_the_rate_per_s": {"ωB97M-V": 4.2, "PBE0-D3(BJ)": 3.0, "r²SCAN-D4": 2.6, "ωB97M(2)": 3.4, "CCSD(T)": 4.3}, "spread_across_methods_in_powers_of_ten": 1.7, "in_ωB97M-V": {"set_by": "the products' parting", "ΔH_kJ_per_mol": 168, "log10_of_the_prefactor_of_exp(−ΔH/RT)_per_s": 17.2}}}, "species": [{"species": "Pt(PF3)2", "name": "bis(trifluorophosphine)platinum", "formula": "F6P2Pt", "spin": "singlet", "starts_relaxed": {"by the learned potential": 16, "by DFT, until clearly higher": 1}, "in_PBE0-D3(BJ)": {"bonds_to_the_centre": [{"ligand": "PF3", "count": 2, "distances_Å": {"Pt–P": 2.175}, "bond_order": 0.76, "relaxed_force_constant_N_per_m": 227, "ligand's_intrinsic_charge_e": 0.16}], "angles_degrees": {"P–Pt–P": [153]}, "centre's_charge_e": {"intrinsic": -0.32, "Bader": -0.29}, "dipole_moment_D": 0.56, "highest_filled_level_eV": -7.42, "orbital_gap_eV": 5.27, "zero_point_energy_kJ_per_mol": 55.3, "entropy_at_298_K_J_per_mol_K": 451, "strongest_harmonic_infrared_bands_[cm⁻¹,km/mol]": [[500, 327], [876, 1020], [898, 183], [913, 262], [942, 108]], "atoms_Å": "Pt 0.000 0.000 0.000; F 2.350 0.895 -2.160; P 1.729 1.090 -0.744; F 1.618 2.639 -0.757; F 3.031 0.951 0.091; F -2.497 -1.674 1.395; P -1.425 -0.554 1.547; F -0.813 -1.013 2.898; F -2.351 0.575 2.076"}}, {"species": "Pt(PF3)", "name": "(trifluorophosphine)platinum", "formula": "F3PPt", "spin": "singlet", "spins_tried": ["singlet", "triplet"], "starts_relaxed": {"by the learned potential": 38, "by DFT, until clearly higher": 10}, "in_PBE0-D3(BJ)": {"bonds_to_the_centre": [{"ligand": "PF3", "count": 1, "distances_Å": {"Pt–P": 2.03}, "bond_order": 1.29, "relaxed_force_constant_N_per_m": 462, "ligand's_intrinsic_charge_e": 0.32}], "centre's_charge_e": {"intrinsic": -0.32, "Bader": -0.39}, "dipole_moment_D": 2.19, "highest_filled_level_eV": -6.96, "orbital_gap_eV": 4.42, "zero_point_energy_kJ_per_mol": 28.6, "entropy_at_298_K_J_per_mol_K": 324, "strongest_harmonic_infrared_bands_[cm⁻¹,km/mol]": [[300, 10], [376, 5], [572, 62], [903, 238], [930, 457]], "atoms_Å": "Pt 0.000 0.000 0.000; F 2.283 1.800 -1.084; P 1.175 1.656 -0.004; F 0.518 3.054 -0.176; F 2.044 1.975 1.245"}}, {"species": "PF3", "name": "phosphorus trifluoride", "formula": "F3P", "smiles": "FP(F)F", "spin": "singlet"}], "run_times": ["search over shapes, conformers and spins, with the learned potential OrbMol-v2, 3 runs (4 to 9 atoms): 13 to 31 s each on 4 vCPUs (AMD EPYC).", "PBE0-D3(BJ) relaxations and vibrations, in the DFT code (9 atoms): 209 s on 8 vCPUs (AMD EPYC).", "single points in four functionals, with PBE0's charges and bond orders, in the DFT code, 2 runs (9 atoms): 48 to 109 s each on 8 vCPUs (AMD EPYC).", "PBE0-D3(BJ) relaxation along soft imaginary modes, and vibrations, in the DFT code (9 atoms): 536 s on 8 vCPUs (AMD EPYC).", "PBE0-D3(BJ) relaxations and vibrations, in the DFT code, 2 runs (4 to 5 atoms): 23 to 1,947 s each on 4 vCPUs (AMD EPYC).", "single points in four functionals, with PBE0's charges and bond orders, in the DFT code, 2 runs (4 to 5 atoms): 13 to 260 s each on 4 vCPUs (AMD EPYC).", "PBE0 single points without and with spin–orbit coupling, in the DFT code, 3 runs (4 to 9 atoms): 4 to 34 s each on 4 vCPUs (AMD EPYC, Intel Xeon).", "CCSD(T) in a triple-zeta basis, and MP2 in a quadruple-zeta one, in the DFT code (9 atoms): 664 s on 16 vCPUs (Intel Xeon).", "CCSD(T) in a triple-zeta basis, and MP2 in a quadruple-zeta one, in the DFT code (5 atoms): 78 s on 8 vCPUs (AMD EPYC).", "CCSD(T) in a triple-zeta basis, and MP2 in a quadruple-zeta one, in the DFT code (4 atoms): 8 s on 4 vCPUs (AMD EPYC).", "PBE0-D3(BJ) single points of the two unrelaxed fragments, in the DFT code (5 atoms): 48 s on 4 vCPUs (Intel Xeon)."]}